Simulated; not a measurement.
{"formula": "TbAgTe2", "space_group": "P-42_1m", "property": "Pockels effect", "method": {"name": "r²SCAN perturbation theory for χ⁽²⁾, the Raman tensors and the Born charges, and r²SCAN+rVV10 finite displacements for the vibrations at Γ, in a clamped cell at 0 K and at low optical frequency", "program": "Our DFT code, with our own scripts for combining those by Veithen, Gonze and Ghosez's formula", "known_error": "In our tests on three crystals whose gaps in r²SCAN are under 1.5 eV, CdSe's r was 0.9 times the measured one, GaAs's 1.4 times, and CuCl's had the wrong sign."}, "notes": ["r is in Voigt's notation, with x, y and z along a, b and c. Symmetry gives the entries that aren't listed, and all change sign in the inverted crystal.", "Each largest value is over all polarisations of the light and directions of the field. The field's sense, which isn't given, is the one that makes r positive, and its parts' signs follow that.", "A field E changes the refractive index n by −n³rE/2.", "The tests that give the known error had no compound of Tb.", "The values leave out spin–orbit coupling.", "The remaining notes are on the crystal's structure and ground state.", "Tb is calculated as trivalent, with its 4f electrons held in the core, so their moment and levels are left out. Its PAW file is pslibrary's, regenerated with an added f projector that was set by agreement with VASP.", "r²SCAN+rVV10 puts Cu's and Ag's filled d levels too high, so such a compound's gap is typically 0.6 to 1.1 eV too narrow, and can close.", "The ground state's values with spin–orbit coupling are our DFT code's without it, plus the changes that VASP finds in r²SCAN, since our DFT code can't add it with our PAW files that hold 4f electrons in the core."], "structure": {"cell": {"a": 7.106, "c": 4.643}, "sites": [["Ag", "2a", 0, 0, 0], ["Tb", "2c", 0, 0.5, 0.1949], ["Te", "4e", 0.2031, 0.7031, 0.7099]], "relaxed_in": "r²SCAN+rVV10", "starting_structure": "a calculated one from the Materials Project"}, "values": {"largest_r_pm_per_V": 1.17, "largest_n3r_pm_per_V": 35.8, "largest_n3r_over_the_permittivity_along_the_field_pm_per_V": 1.96, "of_the_largest_r": {"light_polarised": "at θ = 46° from z and φ = 45° from x", "field": "at θ = 82° from z and φ = 45° from x", "electrons_part_pm_per_V": 0.13, "ions_part_pm_per_V": 1.04, "clamped_permittivity_along_the_field": 18.3, "vibrations_that_give_most": [{"frequency_cm-1": 40, "part_pm_per_V": 1.43, "kinetic_energy": "42% on Ag, 29% on Tb and 28% on Te"}, {"frequency_cm-1": 109, "part_pm_per_V": 0.64, "kinetic_energy": "55% on Te and 35% on Ag"}, {"frequency_cm-1": 146, "part_pm_per_V": -0.57, "kinetic_energy": "64% on Te and 34% on Tb"}]}, "r_pm_per_V": {"r41": 1.15, "r63": 0.33}, "electrons_parts_pm_per_V": {"r41": 0.12, "r63": 0.11}, "ions_parts_pm_per_V": {"r41": 1.03, "r63": 0.23}, "refractive_indices_for_light_polarised": {"across c": 3.199, "along c": 3.065}}, "ground_state": {"method": "r²SCAN+rVV10", "program": "our DFT code", "energy_above_hull_meV_per_atom": 0, "magnetic_order_without_4f_moments": "none"}, "repeats": [{"of": "the Pockels tensor", "report": ["Pockels effect: not repeated. The LDA potentials that ABINIT has here lack some of the crystal's elements."]}], "notes_on_the_results": {"notes": ["The electrons' response keeps r²SCAN's own gap, which is about 1.1 eV on its k-mesh, though a mesh can miss the band edges. The cell is clamped, as above its acoustic resonances, so the part that a piezoelectric strain adds is left out.", "An assumed error of 0.06 eV/Å² in the force constants could change the largest r by about 0.13 pm/V.", "The product n³r is largest for about the same light and field as r.", "The ratio of n³r to the clamped permittivity along the field is largest for about the same light and field as r."]}, "run_times": {"this_property": ["Our DFT code, r²SCAN DFPT Raman tensors and χ⁽²⁾ with their ground state (8 atoms, 80 k-points, 640-point k-mesh for the field's response in a reduced basis): 20 min on 16 vCPUs (Intel Xeon).", "Our DFT code, r²SCAN+rVV10 finite-difference Γ-point phonons with their ground state (8 atoms, 90 k-points): 2.0 min on 16 vCPUs (AMD EPYC).", "Our DFT code, r²SCAN DFPT permittivity and Born charges with their ground state (8 atoms, 90 k-points, 1,400-point k-mesh for the field's response in a reduced basis): 2.2 min on 16 vCPUs (AMD EPYC).", "Together these used 6.3 vCPU-hours."]}}